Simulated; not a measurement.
{"formula": "Hf4CN3", "space_group": "R-3m", "property": "orbital make-up of the electronic states", "method": {"name": "r²SCAN, with Löwdin's projections of the states", "program": "our DFT code", "known_error": "In our tests on 61 crystals, our DFT code and VASP agreed within 0.05 eV on a centre and 1 point on a share nine times in ten, but another choice of orbitals often changes a share by 10 to 60% of itself, and typically moves a centre by 0.1 eV, or by 0.3 for an early metal's d and 0.7 for a metal's p."}, "notes": ["Our DFT code projects the states on free atoms' orbitals, made orthogonal by Löwdin's method, and our own script averages over energy, so counts and shares are approximate.", "A shell's centre is the mean energy of the middle 80% of its filled states, over all its element's atoms, and its marks are the means around their 10% and 90% points. Its count includes its share of the bonds, so a formally empty shell has one too.", "What a shell has below the lowest energy that is counted, as in the 2s bands of N, O and F, is left out, so its count can be short.", "Energies are from the Fermi level, and states are counted down to −12 eV. A shell may have gaps between its marks, so its centre is a mean and needn't be a level. Weight in a distant band can pull a mark far out, and the centre too.", "Densities of states are of both spins, and are converged to about 5%, except beside narrow peaks and in dips. Those at the Fermi level are averaged over about 0.1 eV, so beside a steep edge they take in its tail.", "The rest of the states lies in shells that aren't named, such as most elements' outer s, or in no orbital, as between the atoms. Most metals' empty p shells aren't projected on, so their neighbours' counts and shares take in part of that weight.", "These states are calculated without spin–orbit coupling, which would split Hf 5d."], "caution": "The crystal's structure or ground state is in some doubt; see the notes after the results.", "structure": {"cell": {"a": 3.223, "c": 31.563}, "sites": [["Hf", "6c", 0, 0, 0.1258], ["Hf", "6c", 0, 0, 0.3743], ["C", "3a", 0, 0, 0], ["N", "3b", 0, 0, 0.5], ["N", "6c", 0, 0, 0.2484]], "relaxed_in": "r²SCAN", "starting_structure": "a calculated one from the Materials Project"}, "values": {"filled_shells": {"Hf 5d": {"electrons_per_atom": 2.5, "centre_eV": -4.64, "lower_mark_eV": -8.0, "upper_mark_eV": -0.8}, "C 2p": {"electrons_per_atom": 3.4, "centre_eV": -3.94, "lower_mark_eV": -5.9, "upper_mark_eV": -2.4}, "N 2p": {"electrons_per_atom": 4.1, "centre_eV": -5.72, "lower_mark_eV": -7.4, "upper_mark_eV": -3.7}}, "states_at_the_fermi_level_per_eV_per_atom": 0.26, "mean_states_per_eV_per_atom_in_ranges_from_the_fermi_level": {"−1.5 to 0 eV": 0.19, "−0.3 to 0 eV": 0.25, "0 to 0.3 eV": 0.28, "0 to 1.5 eV": 0.31}, "shares_at_the_fermi_level_percent": {"Hf 5d": 77, "N 2p": 15, "C 2p": 4, "the rest": 4}, "states_at_the_fermi_level_per_eV_per_atom_of_its_element": {"Hf 5d": 0.41, "C 2p": 0.09, "N 2p": 0.1}}, "ground_state": {"method": "r²SCAN", "program": "our DFT code", "energy_above_hull_meV_per_atom": 23, "magnetic_order": "none"}, "notes_on_the_results": {"notes": ["Within 1.5 eV of the Fermi level the density of states, per eV and atom and averaged over about 0.1 eV, is highest (0.36) at the upper end of that range. Within 1.5 eV of the Fermi level it is lowest (0.12) at the lower end of that range.", "The remaining notes are on the crystal's structure and ground state.", "Another structure of this formula, one from Alexandria in space group Pm-3m, lies 10 meV per atom below the crystal."]}, "run_times": {"this_property": ["Our DFT code, r²SCAN single point with density of states (8 atoms, 13×13×13 k-mesh, 24×24×24 k-mesh for the density of states): 44 s on 16 vCPUs (AMD EPYC)."]}}